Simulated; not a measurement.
{"material": "amorphous As₄₅Se₃₈S₁₇", "family": "infrared chalcogenide glasses", "design": {"base": "As", "second": "S", "second_percent": 17, "third": "Se", "third_percent": 38, "fourth": null, "fourth_percent": 0}, "nominal_atomic_percent": {"As": 45.0, "S": 17.0, "Se": 38.0}, "method": "One cell of this glass, which learned potentials quenched from the melt and DFT then relaxed. One cell's values scatter about the glass's. The melts were cooled under a load, which was chosen to bring six trial glasses near their measured densities. So fast a quench leaves more disorder than a real glass has, and the composition may really crystallise or unmix. VASP then calculated the cells in r²SCAN+rVV10 at one k-point, without spin. A cell counts as relaxed if no force is over 0.15 eV/Å. A learned potential proposes how the ions follow a strain or a field, and directions in which it slides are pinned. That can leave one cell's modulus a fifth too high. The moduli are Voigt's averages, an upper bound. Neighbours are counted within 0.4 Å of the sum of their covalent radii but not across four-membered rings, and their means are over the atoms. The mean bond length averages each kind of bond's median. The formation energy is from the elements' crystals and molecules, whose runs had their own cutoff and k-meshes, with no correction. The electrons' responses are plain r²SCAN's. The spectrum is of independent electrons on a finer mesh, with the empty bands raised by HSE06's shift. Tauc's line is fitted where α is 100,000 to 400,000 per cm. The index is at 1550 nm, from that spectrum alone. The index leaves out the defects' absorption, below the Tauc gap or under 0.25 eV in r²SCAN. A nearly gapless cell's index can be a fifth from the others'.", "check_against_measurements": {"summary": "Against measurements on chalcogenide films and glasses, this method's mean error, and its root-mean-square error in a change, were: density 3% low and 4% (32 cases, and 1 with no value); Young's modulus 14% low and 20% (32 cases); index 7% high and 11% (18 cases); dielectric constant κ 4% high and 24% (8 cases, and 2 with no value); Tauc gap 22% low and 29% (27 cases). Over amorphous materials of all sorts, they were 1% high and 2% for 50 bond lengths, and 1% high and 13% for 53 coordination numbers. Between like materials the Tauc gap did no better than predicting no change. There were too few cases to judge dielectric constant κ. No formation energy or thermal conductivity was compared.", "properties": {"density": {"bar": "met", "least_change_taken_as_resolved": "10%"}, "Young's modulus": {"bar": "missed, with an error in a change of 20%, against a bar of 13% and 44% for predicting no change", "least_change_taken_as_resolved": "22%"}, "refractive index": {"bar": "missed, with an error in a change of 11%, against a bar of 3.5% and 22% for predicting no change", "least_change_taken_as_resolved": "13%"}, "mean bond length": {"bar": "missed, with an error in a change of 2.7% among films, against a bar of 2% and 22% for predicting no change", "least_change_taken_as_resolved": "4%"}, "mean coordination number": {"bar": "missed, with an error in a change of 13% (15% among films), against a bar of 10% and 69% for predicting no change", "least_change_taken_as_resolved": "17%"}}, "failed": {"Tauc gap, between like materials": "an error in a change of 29%, against a bar of 9% and 24% for predicting no change"}}, "atoms_in_the_cell": {"As": 44, "S": 17, "Se": 37}, "density_g_per_cm3": 4.061, "youngs_modulus_gpa": 14.6, "mean_coordination": 2.469, "mean_bond_length_angstrom": 2.393, "formation_energy_ev_per_atom": -0.042, "bulk_modulus_gpa": 13.397, "shear_modulus_gpa": 5.537, "failures": [], "structure_from_the_learned_potential": {"cubic_cell_side_angstrom": 14.207, "positions_angstrom": {"As": [[8.558, 6.822, 1.852], [4.052, 5.466, 1.291], [10.112, 11.577, 4.851], [2.151, 13.295, 3.257], [5.347, 3.516, 3.382], [13.404, 10.864, 13.184], [12.399, 12.458, 10.299], [12.307, 8.268, 1.805], [0.579, 4.723, 0.631], [1.722, 2.096, 4.169], [3.486, 12.161, 5.026], [10.044, 5.406, 6.268], [2.325, 4.964, 8.466], [13.821, 6.133, 10.006], [1.536, 10.732, 5.565], [2.515, 12.714, 12.475], [8.096, 2.595, 10.162], [13.153, 9.095, 4.033], [7.604, 1.121, 2.665], [1.48, 12.37, 8.979], [8.371, 12.116, 11.438], [7.028, 5.147, 4.34], [9.377, 9.397, 13.065], [4.626, 8.657, 12.683], [5.75, 5.699, 7.783], [1.66, 2.503, 0.273], [11.13, 14.178, 2.597], [5.839, 13.692, 13.044], [9.114, 10.696, 8.23], [11.641, 7.955, 7.579], [12.036, 1.738, 8.866], [11.902, 5.535, 4.448], [7.629, 4.521, 12.75], [11.011, 7.243, 11.248], [6.907, 12.76, 5.756], [4.121, 7.948, 1.577], [9.935, 1.922, 11.73], [12.091, 1.78, 5.571], [3.051, 5.486, 13.196], [1.508, 1.438, 7.675], [9.33, 8.24, 8.552], [4.681, 8.518, 6.449], [12.464, 2.047, 0.298], [6.835, 11.802, 3.441]], "S": [[9.011, 13.503, 5.407], [0.831, 0.089, 4.825], [9.547, 3.445, 13.351], [5.925, 8.572, 0.336], [11.06, 9.501, 11.526], [9.598, 7.125, 13.056], [13.076, 3.752, 1.723], [13.118, 0.258, 1.574], [1.831, 6.331, 10.305], [11.336, 5.741, 8.053], [4.424, 4.321, 8.997], [3.396, 0.986, 3.092], [2.756, 8.443, 13.978], [14.153, 2.063, 13.043], [11.557, 3.069, 10.616], [6.126, 13.635, 2.292], [10.83, 1.964, 3.726]], "Se": [[12.133, 12.747, 4.234], [4.696, 10.686, 3.558], [11.891, 12.716, 12.637], [7.373, 10.514, 6.565], [6.392, 13.262, 10.693], [4.322, 6.152, 5.834], [0.131, 13.885, 10.303], [8.947, 4.695, 2.915], [13.311, 8.421, 9.283], [6.737, 7.371, 3.334], [2.439, 11.025, 10.733], [13.32, 3.854, 5.506], [3.286, 3.094, 12.823], [2.439, 9.142, 7.12], [1.975, 5.402, 2.527], [3.155, 14.05, 8.56], [13.642, 7.007, 5.185], [7.985, 12.834, 13.73], [6.265, 2.672, 1.341], [2.996, 2.649, 6.211], [11.154, 11.048, 6.949], [8.808, 7.555, 6.287], [1.332, 3.026, 9.501], [12.05, 10.541, 0.964], [4.417, 11.819, 13.664], [5.231, 7.883, 8.708], [7.536, 9.815, 11.523], [10.355, 2.334, 7.198], [8.283, 4.98, 10.449], [6.446, 2.552, 11.911], [6.788, 2.046, 4.754], [10.772, 13.94, 9.298], [4.94, 6.278, 11.998], [1.069, 11.958, 0.049], [10.182, 8.324, 2.966], [13.068, 6.458, 12.29], [1.216, 9.63, 3.428]]}}, "structure_relaxed_by_dft": {"cubic_cell_side_angstrom": 14.036, "positions_angstrom": {"As": [[8.555, 6.943, 1.85], [4.027, 5.403, 1.345], [9.979, 11.429, 4.77], [2.138, 13.164, 3.244], [5.186, 3.671, 3.125], [13.199, 10.71, 12.982], [12.109, 12.249, 10.173], [12.332, 8.072, 1.777], [0.519, 4.828, 0.58], [1.669, 2.182, 4.088], [3.506, 12.097, 5.045], [9.924, 5.275, 6.166], [2.319, 4.839, 8.343], [13.691, 6.146, 9.836], [1.555, 10.642, 5.549], [2.44, 12.534, 12.346], [7.917, 2.589, 9.956], [13.174, 8.888, 4.008], [7.569, 1.254, 2.461], [1.373, 12.109, 8.893], [8.193, 11.857, 11.316], [6.98, 5.055, 4.18], [9.205, 9.152, 13.005], [4.546, 8.694, 12.639], [5.766, 5.505, 7.708], [1.594, 2.584, 0.228], [11.031, 13.997, 2.502], [5.776, 13.524, 12.986], [8.974, 10.574, 8.137], [11.456, 7.845, 7.431], [11.833, 1.697, 8.767], [11.859, 5.358, 4.404], [7.514, 4.47, 12.626], [10.884, 7.105, 11.105], [6.849, 12.742, 5.714], [4.147, 7.878, 1.712], [9.722, 1.834, 11.564], [11.829, 1.676, 5.566], [3.07, 5.456, 13.008], [1.435, 1.36, 7.582], [9.164, 8.094, 8.443], [4.657, 8.366, 6.328], [12.301, 2.023, 0.206], [6.779, 11.794, 3.381]], "S": [[8.971, 13.415, 5.292], [0.688, 0.197, 4.67], [9.415, 3.335, 13.22], [5.9, 8.558, 0.432], [10.851, 9.362, 11.429], [9.541, 6.903, 12.974], [12.85, 3.767, 1.624], [13.02, 0.279, 1.499], [1.866, 6.295, 10.14], [11.198, 5.618, 7.963], [4.407, 4.191, 8.944], [3.306, 1.04, 2.957], [2.717, 8.353, 13.986], [13.976, 2.114, 12.776], [11.441, 2.96, 10.573], [6.026, 13.599, 2.221], [10.689, 1.954, 3.663]], "Se": [[12.03, 12.546, 4.116], [4.667, 10.665, 3.472], [11.61, 12.53, 12.512], [7.289, 10.437, 6.417], [6.228, 13.011, 10.602], [4.361, 5.98, 5.739], [0.034, 13.651, 10.194], [8.849, 4.694, 2.656], [13.089, 8.425, 9.167], [6.749, 7.44, 3.358], [2.332, 10.783, 10.662], [13.184, 3.65, 5.593], [3.301, 3.084, 12.637], [2.462, 9.027, 7.089], [1.915, 5.389, 2.529], [3.06, 13.793, 8.483], [13.644, 6.789, 5.154], [7.893, 12.582, 13.624], [6.113, 2.716, 1.139], [2.961, 2.568, 6.179], [11.046, 10.933, 6.87], [8.643, 7.423, 6.18], [1.275, 2.944, 9.409], [11.939, 10.328, 0.979], [4.288, 11.711, 13.647], [5.26, 7.727, 8.572], [7.349, 9.519, 11.432], [10.09, 2.348, 7.174], [8.166, 4.959, 10.317], [6.322, 2.523, 11.746], [6.842, 2.179, 4.541], [10.517, 13.754, 9.153], [4.944, 6.327, 11.854], [0.988, 11.787, 0.085], [10.323, 8.107, 3.127], [12.971, 6.421, 12.142], [1.388, 9.493, 3.441]]}}, "run_times": ["melt and quench on a learned NEP in LAMMPS, and an anneal on PET-MAD-S 1.6, 6 runs (98 to 102 atoms): 1,092 to 1,199 s each on 4 vCPUs (AMD EPYC).", "r²SCAN+rVV10 relaxation in VASP, 6 runs (98 to 102 atoms): 465 to 777 s each on 16 vCPUs (AMD EPYC, Intel Xeon).", "r²SCAN response to a field in VASP, 4 runs (98 to 102 atoms): 1,395 to 2,635 s each on 16 vCPUs (AMD EPYC, Intel Xeon).", "r²SCAN+rVV10 force constants in VASP, 4 runs (98 to 102 atoms): 526 to 987 s each on 16 vCPUs (AMD EPYC, Intel Xeon).", "r²SCAN+rVV10 elastic constants in VASP, 6 runs (98 to 102 atoms): 563 to 2,441 s each on 16 vCPUs (AMD EPYC, Intel Xeon).", "HSE06 levels in VASP, 4 runs (98 to 102 atoms): 149 to 176 s each on 16 vCPUs (Intel Xeon).", "r²SCAN optical spectrum in VASP, 4 runs (98 to 102 atoms): 396 to 733 s each on 16 vCPUs (AMD EPYC, Intel Xeon)."]}